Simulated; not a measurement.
{"formula": "Tl3AgTe2", "space_group": "P2_1/c", "property": "relaxed structure and formation energy", "method": {"name": "r²SCAN+rVV10", "program": "our DFT code", "known_error": "On compounds with a large volume per atom in our tests, it missed measured formation enthalpies by 0.06 eV per atom and volumes by 1.7% on average. Its competing phases and elements may have used any of our builds. Put on one zero, their energies agreed within 0.13 meV per atom in nine of ten, but about one magnetic run in fifty ended in another state."}, "notes": ["A learned potential took the relaxation's first steps, and DFT finished it. No distortion of lower symmetry was looked for, except any that an order of spins or orbitals brings, so the crystal may be unstable against one.", "The values with spin–orbit coupling rest on a further run, with no atom moved. All the others leave it out. In our tests on six compounds, our DFT code and VASP differed by 0.01 eV per atom on average in the coupling's effect on the formation energy.", "The hull is built from a list of measured and predicted phases of these elements, in the same method. Most of those were relaxed by a learned potential and then loosely by DFT, which in a few left the potential's cell as it was.", "In our tests the cohesive energies of 22 transition metals missed by 0.4 eV per atom on average, and a compound carries its elements' errors in proportion.", "Without spin–orbit coupling, which lowers free atoms of Tl, Pb, Bi and Po, the cohesive energy is too high.", "A label such as Tl1 counts that element's sites, in the structure's order.", "The formation energy is relative to hcp Tl, fcc Ag and trigonal Te.", "Our list of phases has no other structure of this formula, so none was compared.", "r²SCAN+rVV10 puts Cu's and Ag's filled d levels too high, so such a compound's gap is typically 0.6 to 1.1 eV too narrow, and can close.", "With spin–orbit coupling a gap in r²SCAN+rVV10 is usually too narrow, so it needn't be nearer the real one than the gap without."], "caution": "Some of these results are doubtful; see the notes after them.", "values": {"formation_energy_eV_per_atom": -0.293, "energy_above_hull_meV_per_atom": 0, "cohesive_energy_eV_per_atom": 2.83, "band_gap_eV": 0.75, "gap_is_direct": false, "least_direct_gap_eV": 0.96, "density_g_per_cm3": 8.84, "volume_Å3_per_atom": 30.56, "magnetic_order": "none", "formation_energy_with_spin_orbit_eV_per_atom": -0.241, "band_gap_with_spin_orbit_eV": 0.58, "least_direct_gap_with_spin_orbit_eV": 0.74, "dimensions_of_bonding": 3, "is_polar": false, "nearest_neighbours_Å": {"Ag–Te": 2.83, "Tl–Te": 3.26, "Tl–Ag": 3.27}, "neighbours": {"Tl1": "4 Te (2 at 3.26, 1 at 3.34 and 1 at 3.74 Å) and 4 Tl at 3.49 to 3.72 Å [1 more Te at 4.17 Å]", "Tl2": "5 Te at 3.26 to 3.77 Å, 3 Ag (1 at 3.37, 1 at 3.51 and 1 at 3.62 Å) and 3 Tl (1 at 3.49, 1 at 3.61 and 1 at 3.62 Å) [1 more Te at 4.35 Å]", "Tl3": "2 Ag at 3.27 and 3.59 Å, 5 Te at 3.29 to 3.72 Å and 3 Tl (1 at 3.58, 1 at 3.62 and 1 at 3.72 Å) [1 more Te at 4.43 Å]", "Ag": "4 Te at 2.83 to 3.01 Å and 5 Tl at 3.27 to 3.62 Å", "Te1": "1 Ag at 2.83 Å and 7 Tl at 3.26 to 3.72 Å", "Te2": "3 Ag (1 at 2.85, 1 at 2.88 and 1 at 3.01 Å) and 7 Tl at 3.26 to 3.77 Å"}, "lowest_mixture_of_other_formulas": [{"formula": "Tl2Te", "space_group": "C2/c", "share_of_atoms": 0.5, "formation_energy_eV_per_atom": -0.342, "structure_is_from": "the Materials Project"}, {"formula": "TlAgTe", "space_group": "Pnma", "share_of_atoms": 0.5, "formation_energy_eV_per_atom": -0.243, "structure_is_from": "the Materials Project"}], "energy_above_that_mixture_meV_per_atom": -1}, "measured": ["Measured at an unlisted temperature: a = 11.020 Å, b = 7.427 Å, c = 9.888 Å and β = 116.62° (Zeitschrift für Naturforschung B 41, 941, 1986; COD 7209352). The relaxed volume is 1.4% larger. In the measured cell, the relaxed fractional coordinates put every atom within 0.06 Å of its measured place.", "The measured enthalpy of formation is −0.258 eV per atom, at 298 K, by electromotive force measurements, taken here to be of the form with space group P2_1/c (quoted by Babanly et al., Electromotive Force and Measurement in Several Systems, 2011).", "The measured standard entropy is 57 ± 1.2 J/(K·mol of atoms), at 298 K, by electromotive force measurements (quoted by Babanly et al., Electromotive Force and Measurement in Several Systems, 2011).", "A measured enthalpy of formation is usually for about 298 K, and from the elements in their standard states. It includes zero-point motion and the heat that the compound and its elements take up from 0 K, which a calculated formation energy leaves out.", "Measured: formation enthalpy -149.1 kJ/mol (298 K, EMF).", "Measured: formation enthalpy -147.3 kJ/mol (298 K, EMF).", "Measured: volume 30.15 Å³/atom (diffraction)."], "structure": {"cell": {"a": 11.106, "b": 7.473, "c": 9.857, "beta": 116.29}, "sites": [["Tl", "4e", 0.0872, 0.2126, 0.1676], ["Tl", "4e", 0.2643, 0.0087, 0.5354], ["Tl", "4e", 0.2879, 0.0144, 0.9871], ["Ag", "4e", 0.4046, 0.6661, 0.8235], ["Te", "4e", 0.1251, 0.7316, 0.6897], ["Te", "4e", 0.4629, 0.2295, 0.3547]], "relaxed_in": "r²SCAN+rVV10", "before_relaxation": {"source": "a measured one from the Crystallography Open Database", "space_group": "P2_1/c", "cell": {"a": 11.02, "b": 7.427, "c": 9.888, "beta": 116.62}, "sites": [["Tl", "4e", 0.0879, 0.2158, 0.1684], ["Tl", "4e", 0.2644, 0.0088, 0.5326], ["Tl", "4e", 0.2837, 0.0156, 0.9893], ["Ag", "4e", 0.407, 0.669, 0.8259], ["Te", "4e", 0.1242, 0.7354, 0.6888], ["Te", "4e", 0.462, 0.2345, 0.3542]]}}, "notes_on_the_results": {"notes": ["Through its 4 Te, Tl1 shares edges with 5 Tl and 1 Ag, and corners with 14 Tl (Tl–Te–Tl 57 to 156°) and 4 Ag. Through its 5 Te, Tl2 shares faces with 1 Tl and 2 Ag, edges with 7 Tl and 1 Ag, and corners with 13 Tl (Tl–Te–Tl 57 to 145°) and 3 Ag. Through its 5 Te, Tl3 shares faces with 1 Tl and 1 Ag, edges with 7 Tl and 2 Ag, and corners with 13 Tl (Tl–Te–Tl 60 to 156°) and 4 Ag. Through its 4 Te, Ag shares faces with 3 Tl, edges with 4 Tl and 1 Ag, and corners with 11 Tl and 4 Ag (Ag–Te–Ag 111 to 125°).", "The relaxed crystal is itself among the listed phases, one from the Materials Project, and the Materials Project or the COD lists a sample in its space group.", "No moments survive from a start with parallel spins.", "The band gap is indirect, from a point near k = (0.47, 0.39, 0) to the zone-boundary point k = (0.5, 0, 0). The least direct gap lies at the zone-boundary point k = (0.5, 0.5, 0). Here k is in the reciprocal axes of the conventional cell.", "Its band edges weren't searched for again with spin–orbit coupling, so its gap with that may be too wide."]}, "run_times": {"relaxation_and_ground_state": ["The learned potential PET-MAD, first guess at the structure, which DFT may not use (24 atoms): 22 s on 4 vCPUs (Intel Xeon).", "Our DFT code, r²SCAN+rVV10 single point, 3 runs (24 atoms): from 20 s (24 k-points) to 1.7 min (64 k-points) on 4 vCPUs, summing to 3.2 min.", "Our DFT code, r²SCAN+rVV10 relaxation (24 atoms, 30 k-points, 7 steps): 99 s on 4 vCPUs (Intel Xeon Platinum 8488C).", "Our DFT code, r²SCAN+rVV10 relaxation (24 atoms, 64 k-points, 2 steps): 3 s on one H100 GPU.", "Our DFT code, r²SCAN+rVV10 single point with band energies, 3 runs (24 atoms, 36 k-points): from 75 s (bands at 31 k-points) to 2.3 min (bands at 75 k-points) on 4 vCPUs (Intel Xeon), summing to 5.6 min.", "Our DFT code, r²SCAN+rVV10+SOC single point with band energies (24 atoms, 24 k-points, bands at 14 k-points): 40 s on 16 vCPUs (Intel Xeon).", "Together these used 54 vCPU-minutes and 3 s of an H100."]}}